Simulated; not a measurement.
{"formula": "MnPaReO6", "space_group": "P-31c", "property": "magnetic ordering temperature, exchange couplings and magnons", "method": {"name": "r²SCAN linear response, with a classical Monte Carlo", "program": "The DFT code and UppASD 6.0.2"}, "notes": ["These values belong to the calculated collinear order, which may well not be the real one, and another order would have others.", "The spins are turned slightly, with all the electrons free to relax, and the energy is mapped on E = −Σ J e·e over pairs of unit vectors, so a positive J favours parallel spins.", "In a ferrimagnet the Curie–Weiss temperature describes only the susceptibility far above the transition, and says little about the transition itself.", "The response leaves out the U with which the crystal was relaxed.", "The Curie–Weiss temperature is much rougher than an ordering temperature, and can have the wrong sign where couplings compete.", "A coupling's neighbours are the number of such pairs that an atom of its first site has, on average.", "The values leave out spin–orbit coupling.", "The remaining notes are on the crystal's structure and ground state.", "Few compounds of Pa have been made, so a missing competing phase is likelier than usual.", "The magnetic orders were compared without spin–orbit coupling, which is strong on Re, and can change which is lowest.", "r²SCAN+U can choose the wrong magnetic order, or give one to a crystal that really has none."], "caution": "Some of these results are doubtful; see the notes after them.", "values": {"curie_temperature_K": 230, "mean_field_temperature_K": 316, "curie_weiss_temperature_K": -185, "model_keeps_the_order": true, "magnon_bandwidth_meV": 107, "spin_wave_stiffness_meV_Å2": 203, "exchange_stiffness_pJ_per_m": 2.1, "mean_spins_with_what_they_induce_μB": {"Mn": 4.75, "Re": 1.75}, "chief_couplings": [{"pair": "Mn–Re", "distance_Å": 3.86, "neighbours": 6, "spins": "opposed", "J_meV": {"from": -23.3, "to": 0.1}}, {"pair": "Re–Re", "distance_Å": 5.44, "neighbours": 2, "spins": "parallel", "J_meV": -2.3}, {"pair": "Re–Re", "distance_Å": 5.44, "neighbours": 4, "spins": "parallel", "J_meV": 1.7}, {"pair": "Mn–Mn", "distance_Å": 7.05, "neighbours": 12, "spins": "parallel", "J_meV": {"from": -1.4, "to": 0.9}}]}, "structure": {"cell": {"a": 5.444, "c": 8.973}, "sites": [["Mn", "2b", 0, 0, 0], ["Pa", "2c", "1/3", "2/3", 0.25], ["Re", "2d", "2/3", "1/3", 0.25], ["O", "12i", 0.031, 0.3615, 0.6313]], "relaxed_in": "r²SCAN+U (U = 1.7 eV on Mn)", "starting_structure": "a calculated one from the Alexandria database"}, "ground_state": {"method": "r²SCAN+U", "program": "dft", "energy_above_hull_meV_per_atom": 159, "magnetic_order": "ferrimagnetic", "kind_of_order_is_decided_in_this_method": false}, "notes_on_the_results": {"notes": ["In this calculation it is an insulator, with a gap of 0.40 eV. That is judged on a k-mesh, between whose points so narrow a gap may close. The moment on Pa (0.10 μB) counts as induced, and not as a spin. Induced moments are by Hirshfeld's partitioning.", "All of one atom's couplings add up to: Mn +81.6, Re +82.0 meV. In such a sum each counts as positive where it favours this order. The model fades them out between 7 and 14 Å, and each sum is of the faded ones, though the chief couplings are given whole. Pairs that the crystal's symmetry relates have different couplings in this order, which no Heisenberg model on a rigid lattice would give. One cause may be that the order strains the cell, so that the pairs' lengths differ from those listed by up to 0.05 Å. The couplings are therefore averaged for all but the magnons, and then add up to: Mn +81.6, Re +82.0 meV. In the model, parallel spins lie 78 meV per spin above this order, with the structure held.", "In the model this order is stable against every small turn, so no spiral, canting or other order lies lower.", "The magnons are from linear spin-wave theory without anisotropy. Their stiffness is the geometric mean of three principal values that run from 100 to 400 meV Å².", "The response is on a k-mesh of 72 points, with a smearing of 0.05 eV.", "Moments on 4d and 5d elements, here Re, often shrink when they're turned far, which this model leaves out.", "With the same couplings, quantum spins that all had one S would have mean-field and Curie–Weiss temperatures (S + 1)/S times as large as these classical ones. But the model's moments differ in size, and if the real spins do too, no such factor holds.", "For Cr, Mn, Fe and Ni, r²SCAN's couplings are usually too strong (judging by Alaei et al., arXiv:2504.15764). Classical spins order too low, which partly hides that in the temperature.", "The remaining notes are on the crystal's structure and ground state.", "The magnetic order is undecided, since the states that were compared may fill their orbitals differently.", "A distortion to a lower symmetry strains the crystal by up to 0.6% and shifts atoms by up to 0.05 Å, which is averaged out in the structure that is given.", "The crystal has moments on Re, which has no U, and in our tests on such compounds the gap in r²SCAN+U was typically a third of HSE06's."]}, "run_times": {"this_property": ["r²SCAN single point (36 atoms, 45 k-points, spin-polarised, light settings): 31 s on 16 vCPUs (AMD EPYC).", "r²SCAN single point with exchange couplings (36 atoms, 72 k-points, spin-polarised): 8.5 min on 16 vCPUs (Intel Xeon).", "UppASD, classical Heisenberg Monte Carlo temperature scan with the model's ground state and spin waves (8 spins and 800 couplings per cell, supercells of some thousands of spins): 2.1 min on 2 vCPUs (AMD EPYC).", "Together these used 2.5 vCPU-hours."]}}